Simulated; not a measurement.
{"material": "amorphous SiO₂/largely crystalline HfO₂ with an oxide layer of 75% La and 25% Zr", "family": "dipole layers between amorphous silica and largely crystalline hafnia", "design": {"dopant": "La", "codopant": "Zr", "share": 25}, "added_cations_1e14_per_cm2": {"La": 5.44, "Zr": 1.81}, "method": "Learned potentials made this structure. NEP89 quenched the two films, and PET-MAD relaxed them, and then, with every mass set to 25 u, melted the middle of the stack at 5000 K, held it at 3200 K for 4.5 ps, cooled it to 1400 K in 9 ps and then to 100 K, and relaxed it. r²SCAN at 500 eV (PAW, Γ point, dipole correction) then relaxed it for up to 12 steps, towards 0.12 eV/Å. Atoms tagged 0 stayed where the potentials put them, and those tagged 2 moved as one body. The undoped stacks' and crystalline oxides' values were calculated beforehand in the DFT code, with the same PAW files. A threshold shift is the vacuum step of a blank, which is the same stack with a layer of HfO₂, less this stack's.", "check_against_measurements": "This method missed its check: for six elements, differences between mean shifts were 0.32 V off, where 0.25 was allowed and predicting no change gives 0.44. That supports a large change's direction, and not its size. The other quantities are unchecked. No measured shift was compared for Zr.", "limits": "There is no silicon channel, gate metal or fixed charge, and the layer was put at the interface by hand. The potentials have no explicit long-range electrostatics. PET-MAD's energies favour large dipoles more than r²SCAN's do, so it probably exaggerates differences between layers. The slab's free faces can set its gap. The melt's height is fixed by an assumed volume for each oxide, which the added thickness mostly repeats.", "note": "This is one small glass. Its step scatters from glass to glass by 0.6 to 1.2 V, depending on the layer, so only the mean of many is a prediction. A state's shares are as the DFT code divides it among the atoms, and another division would give other shares.", "zero_of_the_shifts": "The blank only adds HfO₂ to HfO₂, which should shift nothing, yet its vacuum step lies 0.26 ± 0.05 V from that of the stack with no layer, for an unknown cause. So the zero of these shifts is unsure by about that much, and those from the blank were mostly more negative than the measured ones.", "threshold_shift_of_all_cells_V": {"mean": -0.582, "standard_error": 0.071, "cells": 128, "mean_from_the_stack_with_no_layer": -0.317}, "r2SCAN": {"vacuum_step_hafnia_less_silica_eV": -0.143, "slab_gap_eV": 4.014, "highest_filled_state_shares": {"O": 0.95, "Si": 0.0, "Hf": 0.05, "La": 0.0, "Zr": 0.0}, "lowest_empty_state_shares": {"O": 0.45, "Si": 0.02, "Hf": 0.11, "La": 0.35, "Zr": 0.06}, "threshold_shift_V": -1.483, "largest_force_left_eV_per_angstrom": 0.088, "dopants": {"La": {"effective_coordination_number": 4.97, "oxygen_bond_angstrom": 2.401, "share_of_its_oxygens_on_Si": 0.41, "share_of_its_oxygens_on_Hf": 0.55}, "Zr": {"effective_coordination_number": 4.77, "oxygen_bond_angstrom": 2.067, "share_of_its_oxygens_on_Si": 0.33, "share_of_its_oxygens_on_Hf": 0.42}}, "Si_O_Si_bridges": 42, "oxygens_on_one_Si": 12, "O_O_bonds": 0}, "structure_from_the_learned_potentials": {"cell_angstrom": [10.5, 10.5, 30.0], "elements": "O Si O O O O O O O O O O O Si Si Si O O Si Si O O O O Si Si O Si Si O Si O Si O O O O Si O Si Si O O O Si O O O O O Si O O O O O O O Si O Si O Si O O Si Si Si Si O O O O Hf O O O Hf O O O Hf O O Hf O O Hf Hf O O Hf O O O O Hf O O O O Hf Hf O Hf O Hf Hf O Hf O O O Hf O O Hf O O Hf O O O Hf Hf O Hf O O O O Hf Hf O O Hf O O O O O Hf O O O La O La O Zr La O La O Zr O O O O O O La La O O", "tags": "100110001110111100110010000011100110110001111101011010011110000111001100121121222111221122211111122121222221211212221121221121112212211221112221111111111111111111111", "positions_angstrom": [[9.777, 7.682, 12.455], [8.002, 7.991, 6.315], [7.133, 3.147, 7.686], [7.843, 6.641, 9.816], [0.599, 4.337, 9.869], [8.863, 3.274, 5.778], [6.727, 7.056, 5.929], [1.797, 2.548, 8.765], [0.527, 5.841, 13.472], [3.102, 10.146, 13.384], [4.501, 5.14, 13.035], [3.029, 1.208, 6.851], [9.993, 10.378, 12.328], [6.192, 9.698, 12.135], [7.445, 3.565, 14.133], [10.486, 5.295, 17.413], [7.755, 9.486, 5.654], [6.931, 1.698, 5.429], [4.577, 4.569, 11.566], [2.629, 9.378, 12.048], [6.109, 5.636, 8.061], [7.339, 0.576, 7.79], [1.739, 10.432, 11.176], [2.779, 5.827, 8.667], [5.842, 5.8, 6.474], [6.678, 1.872, 8.557], [9.803, 2.257, 8.234], [6.895, 0.259, 6.231], [4.65, 8.983, 9.763], [1.325, 6.507, 10.9], [0.789, 6.941, 12.349], [10.271, 7.116, 8.446], [10.006, 3.238, 6.916], [10.476, 1.873, 10.699], [5.021, 2.957, 11.666], [5.298, 10.439, 6.233], [5.721, 5.274, 10.643], [6.488, 2.202, 11.659], [10.113, 4.796, 7.361], [2.876, 5.554, 7.067], [8.895, 7.682, 9.105], [7.02, 2.008, 10.139], [7.535, 3.04, 12.552], [5.795, 9.812, 10.546], [9.223, 9.083, 11.754], [2.427, 1.103, 18.079], [8.03, 8.326, 7.9], [3.098, 4.534, 10.875], [1.516, 6.285, 6.482], [5.38, 8.702, 13.046], [0.645, 0.934, 11.835], [4.183, 9.732, 8.399], [6.128, 0.826, 12.492], [0.881, 2.665, 6.266], [4.234, 6.1, 6.344], [9.357, 8.817, 10.17], [7.577, 7.657, 15.339], [3.489, 8.705, 10.862], [1.95, 5.284, 10.009], [3.01, 3.944, 6.874], [10.464, 6.344, 7.023], [6.355, 4.455, 5.659], [4.367, 0.51, 7.437], [7.598, 5.193, 14.087], [1.274, 1.838, 12.987], [6.261, 6.288, 9.509], [2.219, 2.569, 7.185], [7.271, 3.165, 6.073], [0.355, 2.765, 9.435], [5.297, 7.564, 9.422], [9.401, 7.14, 6.016], [5.075, 1.674, 8.339], [7.232, 3.455, 17.439], [9.241, 10.141, 24.143], [3.402, 7.469, 15.599], [0.424, 2.22, 16.363], [5.74, 8.678, 22.749], [9.356, 3.476, 20.069], [2.241, 0.901, 22.563], [2.241, 3.426, 22.751], [7.491, 0.935, 24.518], [9.007, 2.297, 16.966], [9.298, 1.532, 18.916], [3.543, 10.228, 19.955], [7.49, 7.559, 23.039], [3.989, 6.186, 24.51], [2.642, 3.056, 15.142], [3.984, 10.307, 17.905], [2.241, 10.143, 24.144], [3.992, 8.993, 24.57], [9.239, 0.895, 22.56], [6.568, 5.302, 18.238], [7.559, 7.393, 21.003], [6.069, 2.911, 14.767], [4.044, 2.183, 20.916], [4.336, 3.29, 17.314], [5.834, 2.117, 16.723], [3.991, 0.935, 24.514], [2.241, 8.676, 22.752], [0.061, 4.97, 20.481], [5.741, 6.152, 22.558], [5.822, 1.099, 20.466], [3.99, 2.31, 23.043], [9.24, 3.421, 22.754], [5.741, 4.895, 24.139], [7.488, 3.745, 24.569], [3.989, 7.562, 23.041], [9.543, 0.23, 20.41], [7.49, 8.993, 24.566], [2.36, 2.984, 17.221], [3.914, 7.732, 20.908], [0.492, 3.742, 24.569], [2.469, 8.885, 17.738], [5.742, 10.144, 24.143], [9.242, 8.672, 22.751], [0.488, 6.183, 24.519], [9.318, 6.679, 20.173], [2.099, 3.245, 19.271], [9.244, 6.145, 22.558], [2.195, 8.52, 19.986], [2.235, 6.15, 22.56], [3.991, 3.745, 24.569], [0.956, 10.221, 20.216], [2.239, 1.405, 20.179], [0.49, 7.556, 23.044], [10.034, 6.61, 18.235], [5.856, 7.873, 20.073], [0.332, 2.117, 20.948], [0.491, 8.992, 24.571], [7.49, 6.186, 24.51], [5.504, 1.101, 18.483], [2.24, 4.894, 24.142], [7.49, 2.308, 23.044], [7.99, 4.933, 19.828], [9.809, 3.946, 18.099], [0.491, 2.307, 23.043], [5.74, 3.427, 22.749], [0.574, 7.599, 20.896], [1.536, 4.916, 17.08], [7.562, 2.087, 20.859], [5.743, 0.901, 22.562], [9.241, 4.893, 24.143], [0.488, 0.933, 24.515], [5.424, 5.961, 16.668], [9.764, 5.38, 15.937], [2.664, 5.057, 20.474], [2.404, 6.732, 18.986], [5.479, 6.753, 14.397], [6.436, 9.768, 20.246], [9.147, 6.762, 14.63], [3.888, 1.817, 13.841], [4.995, 5.864, 19.29], [0.543, 3.572, 14.402], [10.216, 8.236, 15.519], [3.809, 6.958, 17.521], [4.418, 0.648, 16.052], [9.132, 9.086, 19.431], [1.778, 8.161, 12.806], [5.007, 8.483, 18.179], [8.721, 2.938, 14.936], [7.291, 7.148, 18.498], [8.298, 8.904, 17.279], [1.846, 9.033, 15.361], [7.678, 0.812, 16.674], [7.728, 9.214, 12.242]]}, "structure_after_r2SCAN": {"cell_angstrom": [10.5, 10.5, 30.0], "elements": "O Si O O O O O O O O O O O Si Si Si O O Si Si O O O O Si Si O Si Si O Si O Si O O O O Si O Si Si O O O Si O O O O O Si O O O O O O O Si O Si O Si O O Si Si Si Si O O O O Hf O O O Hf O O O Hf O O Hf O O Hf Hf O O Hf O O O O Hf O O O O Hf Hf O Hf O Hf Hf O Hf O O O Hf O O Hf O O Hf O O O Hf Hf O Hf O O O O Hf Hf O O Hf O O O O O Hf O O O La O La O Zr La O La O Zr O O O O O O La La O O", "tags": "100110001110111100110010000011100110110001111101011010011110000111001100121121222111221122211111122121222221211212221121221121112212211221112221111111111111111111111", "positions_angstrom": [[9.833, 7.749, 12.369], [8.002, 7.991, 6.315], [7.133, 3.147, 7.686], [7.873, 6.63, 9.818], [0.613, 4.355, 9.876], [8.863, 3.274, 5.778], [6.727, 7.056, 5.929], [1.797, 2.548, 8.765], [0.633, 5.974, 13.433], [3.19, 10.235, 13.34], [4.516, 5.231, 13.0], [3.029, 1.208, 6.851], [10.11, 10.404, 12.285], [6.269, 9.812, 12.106], [7.612, 3.73, 14.012], [10.662, 5.544, 17.316], [7.755, 9.486, 5.654], [6.931, 1.698, 5.429], [4.592, 4.624, 11.556], [2.715, 9.47, 12.01], [6.109, 5.636, 8.061], [7.339, 0.576, 7.79], [1.859, 10.538, 11.12], [2.779, 5.827, 8.667], [5.842, 5.8, 6.474], [6.678, 1.872, 8.557], [9.803, 2.257, 8.234], [6.895, 0.259, 6.231], [4.714, 9.034, 9.764], [1.365, 6.564, 10.845], [0.857, 7.044, 12.289], [10.271, 7.116, 8.446], [10.006, 3.238, 6.916], [10.497, 1.901, 10.699], [5.084, 3.028, 11.647], [5.298, 10.439, 6.233], [5.717, 5.322, 10.614], [6.566, 2.305, 11.634], [10.113, 4.796, 7.361], [2.876, 5.554, 7.067], [8.895, 7.682, 9.105], [7.06, 2.056, 10.112], [7.647, 3.178, 12.437], [5.822, 9.93, 10.525], [9.288, 9.158, 11.691], [2.654, 1.403, 17.992], [8.03, 8.326, 7.9], [3.108, 4.54, 10.871], [1.516, 6.285, 6.482], [5.462, 8.816, 13.011], [0.739, 0.992, 11.815], [4.183, 9.732, 8.399], [6.24, 0.932, 12.482], [0.881, 2.665, 6.266], [4.234, 6.1, 6.344], [9.376, 8.868, 10.106], [7.695, 7.841, 15.232], [3.563, 8.732, 10.854], [1.965, 5.299, 10.011], [3.01, 3.944, 6.874], [10.464, 6.344, 7.023], [6.355, 4.455, 5.659], [4.367, 0.51, 7.437], [7.749, 5.357, 13.948], [1.355, 1.902, 12.961], [6.29, 6.316, 9.498], [2.219, 2.569, 7.185], [7.271, 3.165, 6.073], [0.356, 2.786, 9.434], [5.402, 7.641, 9.4], [9.401, 7.14, 6.016], [5.075, 1.674, 8.339], [7.44, 3.752, 17.327], [9.48, 10.456, 24.038], [3.582, 7.583, 15.529], [0.597, 2.488, 16.316], [5.98, 8.992, 22.645], [9.586, 3.771, 20.007], [2.48, 1.215, 22.458], [2.481, 3.74, 22.647], [7.731, 1.249, 24.414], [9.185, 2.568, 16.909], [9.508, 1.818, 18.832], [3.77, 10.526, 19.859], [7.729, 7.874, 22.935], [4.229, 6.5, 24.406], [2.798, 3.233, 15.048], [4.206, 10.602, 17.821], [2.481, 10.457, 24.04], [4.232, 9.308, 24.466], [9.478, 1.21, 22.455], [6.808, 5.585, 18.192], [7.806, 7.731, 20.903], [6.231, 3.119, 14.657], [4.275, 2.499, 20.813], [4.524, 3.592, 17.173], [6.031, 2.418, 16.644], [4.231, 1.25, 24.41], [2.481, 8.99, 22.647], [0.288, 5.279, 20.383], [5.981, 6.466, 22.453], [6.053, 1.414, 20.372], [4.23, 2.625, 22.939], [9.48, 3.735, 22.65], [5.98, 5.209, 24.035], [7.727, 4.06, 24.465], [4.229, 7.876, 22.936], [9.774, 0.51, 20.301], [7.729, 9.308, 24.462], [2.548, 3.267, 17.132], [4.151, 8.045, 20.805], [0.732, 4.057, 24.465], [2.712, 9.174, 17.623], [5.981, 10.458, 24.038], [9.482, 8.987, 22.647], [0.728, 6.498, 24.415], [9.547, 6.981, 20.063], [2.312, 3.549, 19.18], [9.484, 6.459, 22.454], [2.423, 8.818, 19.901], [2.475, 6.464, 22.456], [4.231, 4.059, 24.464], [1.192, 10.525, 20.11], [2.469, 1.711, 20.085], [0.73, 7.87, 22.94], [10.244, 6.873, 18.123], [6.101, 8.187, 19.988], [0.568, 2.419, 20.846], [0.731, 9.306, 24.466], [7.73, 6.501, 24.406], [5.688, 1.435, 18.402], [2.48, 5.208, 24.038], [7.729, 2.622, 22.94], [8.214, 5.234, 19.763], [10.006, 4.215, 18.041], [0.731, 2.622, 22.939], [5.98, 3.742, 22.644], [0.805, 7.907, 20.792], [1.707, 5.181, 16.962], [7.789, 2.402, 20.758], [5.983, 1.216, 22.458], [9.48, 5.207, 24.038], [0.728, 1.247, 24.41], [5.674, 6.228, 16.616], [9.88, 5.562, 15.869], [2.9, 5.354, 20.385], [2.631, 7.032, 18.886], [5.605, 6.834, 14.335], [6.662, 10.088, 20.135], [9.248, 6.921, 14.555], [4.032, 1.915, 13.837], [5.223, 6.156, 19.213], [0.702, 3.731, 14.32], [10.328, 8.416, 15.41], [4.072, 7.238, 17.464], [4.651, 0.903, 15.958], [9.375, 9.388, 19.281], [1.824, 8.275, 12.73], [5.26, 8.791, 18.076], [8.889, 3.113, 14.812], [7.519, 7.432, 18.427], [8.465, 9.18, 17.134], [1.992, 9.124, 15.313], [7.861, 1.086, 16.614], [7.801, 9.325, 12.173]]}, "run_times": ["melt and quench of 2 cells with the learned potential PET-MAD, 64 runs (165 atoms): 2,070 to 5,464 s each on 4 vCPUs (AMD EPYC, Intel Xeon).", "r²SCAN relaxation, 128 runs (165 atoms): 116 to 907 s each on 16 vCPUs (AMD EPYC, Intel Xeon).", "HSE06 single point, 4 runs (165 atoms): 551 to 879 s each on 16 vCPUs (AMD EPYC, Intel Xeon)."]}